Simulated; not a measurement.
{"formula": "Cs2MnP2Se6", "space_group": "P2_1/c", "property": "Bader charges", "method": {"name": "r²SCAN+rVV10, with Bader's analysis of the density", "program": "our DFT code", "known_error": "In our tests on over 100 crystals, our DFT code's and VASP's mean charges of an element differed by 0.01 e in the median, and by about 0.3 e at most, in perchlorates, where our DFT code's match a calculation with all the electrons."}, "notes": ["A Bader charge is not an oxidation state: in a salt it's usually smaller, and in an alloy it also counts how the atoms share the space.", "Our own script averages the atoms' charges, and gives any maximum of the density on a bond between two like atoms of a non-metal or metalloid to those atoms.", "The remaining notes are on the crystal's structure and ground state.", "Without a U, the gap in r²SCAN+rVV10 of a compound with moments on an open d shell can be several times too narrow.", "r²SCAN+rVV10 can choose the wrong magnetic order, or give one to a crystal that really has none."], "values": {"mean_charges_e": {"Cs": 0.82, "Mn": 1.18, "P": 0.43, "Se": -0.61}, "mean_basin_volumes_Å3": {"Cs": 37.9, "Mn": 12.9, "P": 14.2, "Se": 35.1}}, "structure": {"cell": {"a": 6.405, "b": 12.955, "c": 9.927, "beta": 127.21}, "sites": [["Cs", "4e", 0.2776, 0.1707, 0.5237], ["Mn", "2a", 0, 0, 0], ["P", "4e", 0.3359, 0.5396, 0.3806], ["Se", "4e", 0.0197, 0.0742, 0.752], ["Se", "4e", 0.2259, 0.6692, 0.4668], ["Se", "4e", 0.4941, 0.08, 0.2465]], "relaxed_in": "r²SCAN+rVV10", "starting_structure": "a calculated one from the Materials Project"}, "ground_state": {"method": "r²SCAN+rVV10", "program": "our DFT code", "energy_above_hull_meV_per_atom": 0, "magnetic_order": "antiferromagnetic"}, "run_times": {"this_property": ["Our DFT code, r²SCAN+rVV10 single point with Bader charges (44 atoms, 32 k-points, spin-polarised): 4.3 min on 16 vCPUs (AMD EPYC)."]}}